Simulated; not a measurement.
{"formula": "Cu5AuGe", "space_group": "Cmmm", "property": "optical response and colour of a metal", "method": {"name": "r²SCAN", "program": "dft", "known_error": "In our tests on 21 metals, its reflectance near 633 nm missed the measured one by 4 percentage points in the median, but by 19 to 28 in copper, TiN and AuAl₂, and in an earlier test by 38 in VN."}, "notes": ["The spectrum is that of independent particles, without local fields or spin–orbit coupling. The free electrons' damping isn't calculated, but taken as 0.1 eV. The transitions between bands are smeared by 0.1 eV, and their lifetimes, which would smooth peaks and dips, are left out.", "A reflectance is a flat surface's at normal incidence, and the colour is that of its mirror reflection in daylight. They and ε are means over polarisations. The film is free-standing and has that mean ε, and the sunlight is AM1.5G. The sphere is far smaller than the wavelength, and a value for a range is a mean over photon energy.", "r²SCAN puts the filled d bands of Cu too high, so any transitions from them begin too low, in a true metal by some tenths of an eV.", "The lowest plasmon is taken as the first energy at which ε₁ rises through zero with an ε₂ under 2, or under 5 if that zero is sharp. The strongest peak of energy loss can lie far higher. Over 8 eV ε₁ often grazes zero, so the plasmon can be many eV wide, and another zero could have counted. Its energy hasn't been tested against measurement."], "values": {"unscreened_plasma_energy_of_free_electrons_eV": 6.41, "least_unscreened_plasma_energy_over_polarisations_eV": 5.82, "polarisation_of_plasmon_and_onset": "along b", "lowest_plasmon_eV": 10.78, "interband_onset_eV": null, "reflectance_percent": {"450 nm": 52, "550 nm": 65, "633 nm": 70, "650 nm": 71}, "permittivity_at_633_nm": {"ε1": -12, "ε2": 14}, "interband_ε2": {"0.5 eV": 57, "0.75 eV": 61, "1 eV": 36, "1.25 eV": 23, "1.5 eV": 19, "2 eV": 13, "3 eV": 9.7, "5 eV": 5.6}, "plasmonic_quality_−ε1/ε2_at_633_nm": 0.88, "colour_CIELAB": {"L*": 84, "a*": 1, "b*": 12, "C*": 12}, "sunlight_absorbed_by_an_opaque_piece_percent": 28, "daylight_through_a_10_nm_film_percent": 33, "width_of_hyperbolic_range_eV": 0.0, "absorption_of_a_small_sphere_in_water_um2_per_um3": {"400 to 700 nm": 23, "700 to 1350 nm": 3.4}, "mean_interband_ε2_from_800_to_2500_nm": 38}, "structure": {"cell": {"a": 5.046, "b": 7.401, "c": 5.238}, "sites": [["Cu", "2a", 0, 0, 0], ["Cu", "8m", 0.25, 0.25, 0.2451], ["Au", "2d", 0, 0, 0.5], ["Ge", "2b", 0.5, 0, 0]], "relaxed_in": "r²SCAN", "starting_structure": "a calculated one from the Alexandria database"}, "ground_state": {"method": "r²SCAN", "program": "dft", "energy_above_hull_meV_per_atom": 103, "magnetic_order": "none"}, "notes_on_the_results": {"notes": ["The free electrons' plasma energy is 6.41 eV (5.8 along a, 7.3 along b and 6.0 along c). The plasmon is given for light polarised along b, where the crystal conducts best. With the transitions between bands, the lowest plasmon lies at 10.78 eV, where that polarisation's ε₁ rises through zero and ε₂, with the free electrons' part, is 1.7.", "For light polarised along b, the ε₂ of the transitions between bands is already over 1 at 0.3 eV, the lowest energy that is looked at, so no onset is given. A clear window, in which it stays under 1 just above the plasmon, is looked for only where the plasmon lies under 5 eV.", "At 633 nm, depending on the polarisation, it reflects 74% along a, 74% along b and 64% along c, a contrast of 10 points.", "The absorption of a small sphere of it in water has no strong, clear peak between 0.5 and 5 eV, but rises to 93 μm² per μm³ by 5 eV. The sphere's plasmon needs ε₁ near −3.5 and a small ε₂."]}, "run_times": {"this_property": ["r²SCAN single point with independent-particle optics (7 atoms, 576 k-points, 288-point k-mesh for the optics, 97 bands, k·p interpolation between the k-points): 99 s on 4 vCPUs (AMD EPYC)."]}}